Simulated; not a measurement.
{"formula": "PuTe3", "space_group": "Cmcm", "property": "orbital make-up of the electronic states", "method": {"name": "r²SCAN+rVV10, with Löwdin's projections of the states", "program": "our DFT code", "known_error": "In our tests on 61 crystals, our DFT code and VASP agreed within 0.05 eV on a centre and 1 point on a share nine times in ten, but another choice of orbitals often changes a share by 10 to 60% of itself, and typically moves a centre by 0.1 eV, or by 0.3 for an early metal's d and 0.7 for a metal's p."}, "notes": ["Our DFT code projects the states on free atoms' orbitals, made orthogonal by Löwdin's method, and our own script averages over energy, so counts and shares are approximate.", "A shell's centre is the mean energy of the middle 80% of its filled states, over all its element's atoms, and its marks are the means around their 10% and 90% points. Its count includes its share of the bonds, so a formally empty shell has one too.", "Energies are from the Fermi level, and states are counted down to −12 eV, or −17 for Pu 6d, Te 5s and Te 5p. A shell may have gaps between its marks, so its centre is a mean and needn't be a level. Weight in a distant band can pull a mark far out, and the centre too.", "In reality the 5f states of Pu are much changed by spin–orbit coupling and by correlation, which are left out, so their figures are only a rough guide.", "Densities of states are of both spins, and are converged to about 5%, except beside narrow peaks and in dips. Those at the Fermi level are averaged over about 0.1 eV, so beside a steep edge they take in its tail.", "The rest of the states lies in shells that aren't named, such as most elements' outer s, or in no orbital, as between the atoms. Most metals' empty p shells aren't projected on, so their neighbours' counts and shares take in part of that weight.", "The d shell of Pu is wide enough to take in part of the neighbours' states, so its weight in the filled states and at the Fermi level can be too high.", "These states are calculated without spin–orbit coupling, which would split Te 5p.", "The remaining notes are on the crystal's structure and ground state.", "A partly filled 5f shell has several states in r²SCAN, and a calculation can end in one that is up to 0.1 eV per atom above the lowest, with another gap and another ranking of the magnetic orders. In our tests, r²SCAN's volumes for metals with moments on plutonium ran from 6% too small to 10% too large.", "The ground state's moments on plutonium are the spins alone, without the orbital moments that spin–orbit coupling brings. The real moments on plutonium, and their order, may be quite different, and in many such metals they vanish.", "DFT can miss strong correlation in the 5f bands of plutonium, so the real states at the Fermi level may be quite different.", "r²SCAN+rVV10 can give a metal moments that are too large, or that the real one lacks, and can choose the wrong order."], "caution": "The crystal's structure or ground state is in some doubt; see the notes after the results.", "structure": {"cell": {"a": 4.348, "b": 25.635, "c": 4.375}, "sites": [["Pu", "4c", 0, 0.17, 0.25], ["Te", "4c", 0, 0.297, 0.25], ["Te", "4c", 0, 0.5726, 0.25], ["Te", "4c", 0, 0.9278, 0.25]], "relaxed_in": "r²SCAN+rVV10", "starting_structure": "a calculated one from the Materials Project"}, "values": {"filled_shells": {"Pu 6d": {"electrons_per_atom": 2.4, "centre_eV": null, "lower_mark_eV": null, "upper_mark_eV": -1.2}, "Pu 5f": {"electrons_per_atom": 5.3, "centre_eV": -1.21, "lower_mark_eV": -2.1, "upper_mark_eV": -0.5}, "Te 5s": {"electrons_per_atom": 1.7, "centre_eV": -11.2, "lower_mark_eV": -12.9, "upper_mark_eV": -7.2}, "Te 5p": {"electrons_per_atom": 4.1, "centre_eV": -2.85, "lower_mark_eV": -5.4, "upper_mark_eV": -1.0}}, "states_at_the_fermi_level_per_eV_per_atom": 0.4, "mean_states_per_eV_per_atom_in_ranges_from_the_fermi_level": {"−1.5 to 0 eV": 1.11, "−0.3 to 0 eV": 0.38, "0 to 0.3 eV": 0.75, "0 to 1.5 eV": 0.54}, "shares_at_the_fermi_level_percent": {"Pu 5f": 47, "Te 5p": 45, "Te 5s": 4, "Pu 6d": 3, "the rest": 2}, "states_at_the_fermi_level_per_eV_per_atom_of_its_element": {"Pu 6d": 0.043, "Pu 5f": 0.75, "Te 5s": 0.019, "Te 5p": 0.24}}, "ground_state": {"method": "r²SCAN+rVV10", "program": "our DFT code", "energy_above_hull_meV_per_atom": 0, "magnetic_order": "ferromagnetic", "kind_of_order_is_decided_in_this_method": false}, "notes_on_the_results": {"notes": ["Part of Pu 6d lies far down, among the s bands, which pull its lower mark down to −11.2 eV, and can pull its centre too, which comes out at −4.13 eV, so neither is given as a value.", "Within 1.5 eV of the Fermi level the density of states, per eV and atom and averaged over about 0.1 eV, is highest (1.79) at the lower end of that range. Within 1.5 eV of the Fermi level it is lowest (0.22) at +1.15 eV.", "The remaining notes are on the crystal's structure and ground state.", "The magnetic order is undecided, since the lowest states are too close to rank with confidence.", "Spin–orbit coupling takes the ground state's density of states at the Fermi level from 0.40 to 0.65 per eV per atom. So large a change may come from a sharp peak, and is then unreliable."]}, "run_times": {"this_property": ["Our DFT code, r²SCAN+rVV10 single point with density of states (8 atoms, 8×8×8 k-mesh, 15×15×15 k-mesh for the density of states, spin-polarised): 2.5 min on 16 vCPUs (AMD EPYC)."]}}